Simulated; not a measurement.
{"formula": "CeRu4P12", "space_group": "Im-3", "property": "relaxed structure and ground state", "method": {"name": "PBE+D3", "program": "dft", "in_general": "The crystal is relaxed with density functional theory in a plane-wave PAW code, using PBE+D3, with spin. That is PBE, a GGA functional, with the D3(BJ) correction for dispersion forces. DFT starts from a learned potential's guess (PET-MAD or PET-OMat) where that lies near the starting structure, and from the starting structure too where the guess goes far. A few collinear magnetic orders are tried wherever a moment survives, and the relaxation keeps the starting symmetry unless such an order lowers it. All this is at 0 K, for perfectly ordered crystals, without zero-point energy, spin–orbit coupling or a Hubbard U."}, "notes": ["Ce's 4f electrons are in the valence. Functionals often place such levels poorly, and we haven't tested PBE+D3 on them."], "structure": {"cell": {"a": 8.002}, "sites": [["Ce", "2a", 0, 0, 0], ["Ru", "8c", 0.25, 0.25, 0.25], ["P", "24g", 0, 0.144, 0.3563]], "relaxed_in": "PBE+D3", "starting_structure": "a calculated one from the Materials Project", "before_relaxation": {"space_group": "Im-3", "cell": {"a": 8.055}, "sites": [["Ce", "2a", 0, 0, 0], ["Ru", "8c", 0.25, 0.25, 0.25], ["P", "24g", 0, 0.1433, 0.3565]]}}, "values": {"volume_Å3_per_atom": 15.07, "density_g_per_cm3": 5.94, "formation_energy_eV_per_atom": -0.784, "band_gap_eV": 0.17, "least_direct_gap_eV": 0.18, "magnetic_order": "none"}, "notes_on_the_results": {"notes": ["Relaxed CeRu₄P₁₂: space group Im-3, 17 atoms in the primitive cell, 15.07 Å³ per atom, 5.94 g/cm³", "Neighbours: Ce has 12 P at 3.08 Å and 8 Ru at 3.46 Å. Ru has 6 P at 2.33 Å and 2 Ce at 3.46 Å [RuP₆ octahedron, angles 82 to 98°]. P has 2 P at 2.30 Å, 2 Ru at 2.33 Å and 1 Ce at 3.08 Å.", "Formation energy: −0.784 eV per atom, from fcc Ce (space group Fm-3m), hcp Ru (space group P6_3/mmc) and black P (space group Cmce; measured enthalpies usually start from red P or else from white P, which lies higher).", "Magnetism: no moments. No lower state came from starting with parallel or opposed spins.", "Band gap (PBE+D3): 0.17 eV, indirect, from Γ to a point near k = (0.42, 0, 0.28). The least direct gap is 0.18 eV, at Γ. Here k is in the reciprocal axes of the conventional cell."]}, "run_times": {"this_calculation": ["PBE+D3 single point, 7 runs: from 2 s (17 atoms, 54 k-points, light settings) to 14 s (34 atoms, 3×3×3 k-mesh, spin-polarised, light settings) on 4 vCPUs, summing to 56 s.", "PBE+D3 single point (34 atoms, 32 k-points, spin-polarised, light settings): 21 s on 16 vCPUs (AMD EPYC).", "PBE+D3 relaxation (17 atoms, 5×5×5 k-mesh, 5 steps): 42 s on 4 vCPUs (Intel Xeon).", "PBE+D3 single point with band energies, 3 runs (17 atoms, 5×5×5 k-mesh): from 11 s (bands at 16 k-points) to 15 s (bands at 35 k-points) on 4 vCPUs (Intel Xeon), summing to 37 s.", "s-dftd3, D3 dispersion energies at several volumes (17 atoms): 1 s on 4 vCPUs (AMD EPYC).", "Together these used 15 vCPU-minutes."]}}